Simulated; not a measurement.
{"formula": "Ba4YSn3O12", "space_group": "Im-3m", "property": "magnetic moments under pressure", "method": {"name": "r²SCAN, from cells of slightly less and more volume with the shape and atoms relaxed, at 0 K", "program": "dft", "known_error": "In our tests of r²SCAN on three strongly magnetic metals, the net moment's fall with pressure was within 12% of the measured one in two of them, but three times too small in YFe₂, and in 29 crystals whose d ln m/d ln V was 1 or more, another meta-GGA found no magnetic order in half, and typically differed by a factor of two in the rest."}, "notes": ["The values leave out spin–orbit coupling.", "The remaining notes are on the crystal's structure and ground state.", "Without a U, r²SCAN can turn an insulating oxide or halide with moments into a metal.", "r²SCAN can give a metal moments that are too large, or that the real one lacks, and can choose the wrong order."], "caution": "The crystal's structure or ground state is in some doubt; see the notes after the results.", "structure": {"cell": {"a": 8.41}, "sites": [["Ba", "8c", 0.25, 0.25, 0.25], ["Y", "2a", 0, 0, 0], ["Sn", "6b", 0, 0.5, 0.5], ["O", "12d", 0.25, 0, 0.5], ["O", "12e", 0.262, 0, 0]], "relaxed_in": "r²SCAN", "starting_structure": "a calculated one from the Alexandria database"}, "values": {"log_moment_slope_with_log_volume": 0.31, "hydrostatic_bulk_modulus_GPa": 143}, "ground_state": {"method": "r²SCAN", "program": "dft", "energy_above_hull_meV_per_atom": 22, "magnetic_order": "ferromagnetic", "kind_of_order_is_decided_in_this_method": false}, "notes_on_the_results": {"notes": ["With 2% less and more volume (steps of 0.02 in ln V), and the shape and atoms relaxed, in the same magnetic order, the pressure changes by +2.99 and −2.73 GPa, which is a bulk modulus of 143 GPa.", "The integral of the spin density's size, which is 0.06 μB per atom, changes by −0.64% when squeezed and by +0.61% when stretched, so d ln m/d ln V is 0.31. The net moment changes by −0.002 and +0.002 μB per formula unit.", "The remaining notes are on the crystal's structure and ground state.", "The magnetic order is undecided, since the lowest states are too close to rank with confidence.", "The ground state's Fermi level lies about 0.2 eV below a gap of about 3.5 eV, with 1 hole between them for every 20 atoms. A functional without exact exchange, or a high symmetry, can spread out a carrier that the real crystal traps."]}, "run_times": {"this_property": ["r²SCAN relaxation in a fixed cell, 3 runs (20 atoms, 7×7×7 k-mesh, spin-polarised): from 16 s (2 steps) to 25 s (3 steps) on 16 vCPUs (AMD EPYC), summing to 62 s."]}}